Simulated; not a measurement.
{"material": "amorphous As₂₉Si₁₈S₅₃", "family": "chalcogenide glasses", "design": {"Ge": 0, "As": 29, "Sb": 0, "Si": 18, "Ga": 0, "chalcogens": {"S": 100}}, "nominal_atomic_percent": {"As": 29, "Si": 18, "S": 53.0}, "method": "A learned potential (a NEP fitted to r²SCAN-D3) cooled 16 melts of about 400 atoms from 1400 K at 0.5 K/ps in LAMMPS. The melts were cooled under 0.1 GPa, which was then released. The densities and neighbours are the potential's, at 300 K, over the 16 that stayed amorphous. The mean coordination counts an atom's neighbours, which lie within 1.18 times the sum of the covalent radii. The neighbours are counted in the same way. The rest are means over small cells, which the potential quenched faster. r²SCAN-D3 in the DFT code relaxed the atoms without spin, in a cell whose volume the potential had set, and HSE06 was run on the result. A gap lies between a cell's highest filled and lowest empty levels at Γ. The gap without tail states leaves about four orbitals per hundred atoms out of each band. The formation energy is from the elements' crystals, with no correction. The quench is many orders of magnitude faster than any real melt's, and the glass has no hydrogen or pores, so a deposited film may be denser or lighter. This composition may crystallise or unmix when it is really melted. In tests r²SCAN-D3 lowered the potential's resting cells by 20 to 75 meV/atom, so the potential's structures are approximate.", "check_against_measurements": {"summary": "This method's density was compared with 44 bulk chalcogenide glasses. It was 5% low on average and 12% low at worst, and a change between any two was off by 4.4% (root mean square). Between like glasses of one series it did no better than keeping the volume of an atom constant. The error follows the composition, for a reason that is unchecked. Ge–As–Se glasses with at most 25% Ge and at least 60% Se were 6 to 10% too light and GeS₂ 12%, while selenides with 33 to 40% Ge were within 2%, glasses with Ga within about 3%, and tellurides 0 to 5% too light. The number density is the same quantity over the known mean mass, so it has the same errors. No deposited film was compared, and nor was any gap, formation energy or coordination number.", "properties": {"density": {"bar": "met", "least_change_taken_as_resolved": "13%"}, "number density": {"bar": "met", "least_change_taken_as_resolved": "13%"}}}, "density_g_per_cm3": {"mean": 2.449, "standard_error": 0.013}, "atoms_per_nm3": {"mean": 33.691, "standard_error": 0.182}, "mean_coordination": {"mean": 2.662, "standard_error": 0.002}, "formation_energy_ev_per_atom": {"mean": -0.347, "standard_error": 0.004}, "r2scan_gap_ev": {"mean": 1.401, "standard_error": 0.209}, "r2scan_gap_without_tail_states_ev": {"mean": 2.355, "standard_error": 0.031}, "hse06_gap_ev": {"mean": 1.875, "standard_error": 0.261}, "hse06_gap_without_tail_states_ev": {"mean": 2.916, "standard_error": 0.035}, "each_glass_density_g_per_cm3": [2.357, 2.423, 2.456, 2.498, 2.373, 2.49, 2.394, 2.459, 2.442, 2.431, 2.56, 2.431, 2.486, 2.516, 2.424, 2.444], "neighbours": {"As": {"As": {"number": 1.835, "distance_angstrom": 2.507}, "Si": {"number": 0.003, "distance_angstrom": 2.547}, "S": {"number": 1.173, "distance_angstrom": 2.284}}, "Si": {"As": {"number": 0.005, "distance_angstrom": 2.547}, "Si": {"number": 0.042, "distance_angstrom": 2.583}, "S": {"number": 3.997, "distance_angstrom": 2.136}}, "S": {"As": {"number": 0.642, "distance_angstrom": 2.284}, "Si": {"number": 1.358, "distance_angstrom": 2.136}, "S": {"number": 0.001, "distance_angstrom": 2.068}}}, "small_cells": {"asked": 6, "relaxed": 6, "with_hse06": 6, "whose_relaxation_ended_early": 0, "with_crystalline_order": 0}, "run_times": ["a learned potential's quench at 0.5 K/ps in LAMMPS, 4 melts to a run, 4 runs (400 atoms): 4,382 to 4,534 s each on 4 vCPUs (Intel Xeon).", "a learned potential's quench of 6 small cells in LAMMPS (83 atoms): 241 s on 4 vCPUs (AMD EPYC).", "r²SCAN-D3 relaxation, 6 runs (81 to 83 atoms): 46 to 438 s each on 16 vCPUs (AMD EPYC, Intel Xeon).", "r²SCAN-D3 single point, 6 runs (81 to 83 atoms): 8 to 34 s each on 16 vCPUs (AMD EPYC, Intel Xeon).", "HSE06 single point, 6 runs (81 to 83 atoms): 20 to 35 s each on 16 vCPUs (AMD EPYC)."]}